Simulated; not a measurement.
{"formula": "Mg3Ga11", "space_group": "Immm", "property": "relaxed structure and formation energy", "method": {"name": "r²SCAN", "program": "dft", "known_error": "On alloys and other crystals with few anions or none in our tests, it missed measured formation enthalpies by 0.05 eV per atom and volumes by 1.5% on average. Its competing phases and elements may have used any of our builds. Put on one zero, their energies agreed within 0.13 meV per atom in nine of ten, but about one magnetic run in fifty ended in another state."}, "notes": ["The hull is built from a list of measured and predicted phases of these elements, in the same method. Most of those were relaxed by a learned potential and then loosely by DFT, which in a few left the potential's cell as it was.", "The states at the Fermi level are averaged over about 0.1 eV.", "A label such as Mg1 counts that element's sites, in the structure's order.", "The formation energy is relative to hcp Mg and α-Ga.", "Our list of phases has no other structure of this formula, so none was compared."], "caution": "Some of these results are doubtful; see the notes after them.", "structure": {"cell": {"a": 4.031, "b": 10.782, "c": 11.869}, "sites": [["Mg", "2a", 0, 0, 0], ["Mg", "4i", 0, 0, 0.3062], ["Ga", "2d", 0.5, 0, 0.5], ["Ga", "4h", 0, 0.1886, 0.5], ["Ga", "8l", 0, 0.2812, 0.15], ["Ga", "8l", 0, 0.3816, 0.3497]], "relaxed_in": "r²SCAN", "before_relaxation": {"source": "a calculated one from the Alexandria database", "space_group": "Immm", "cell": {"a": 4.653, "b": 10.032, "c": 11.541}, "sites": [["Mg", "2a", 0, 0, 0], ["Mg", "4i", 0, 0, 0.2814], ["Ga", "2d", 0.5, 0, 0.5], ["Ga", "4h", 0, 0.1538, 0.5], ["Ga", "8l", 0, 0.2773, 0.1475], ["Ga", "8l", 0, 0.372, 0.3647]]}}, "values": {"formation_energy_eV_per_atom": -0.016, "energy_above_hull_meV_per_atom": 87, "cohesive_energy_eV_per_atom": 2.61, "band_gap_eV": 0.0, "states_at_fermi_level_per_eV_per_atom": 0.33, "unenhanced_sommerfeld_coefficient_mJ_per_K2_per_mol_of_atoms": 0.78, "density_g_per_cm3": 5.41, "volume_Å3_per_atom": 18.42, "magnetic_order": "none", "dimensions_of_bonding": 3, "is_polar": false, "nearest_neighbours_Å": {"Ga–Ga": 2.55, "Mg–Ga": 2.98}, "neighbours": {"Mg1": "12 Ga (8 at 2.98 and 4 at 3.52 Å)", "Mg2": "12 Ga at 3.02 to 3.15 Å", "Ga1": "8 Ga (4 at 2.86 and 4 at 2.96 Å) and 4 Mg at 3.06 Å [cuboctahedron]", "Ga2": "8 Ga (4 at 2.71, 2 at 2.74 and 2 at 2.86 Å) and 2 Mg at 3.07 Å", "Ga3": "8 Ga at 2.61 to 3.19 Å and 4 Mg (2 at 3.15, 1 at 3.52 and 1 at 3.55 Å)", "Ga4": "5 Ga at 2.55 to 2.74 Å and 4 Mg (2 at 2.98 and 2 at 3.02 Å)"}, "shortest_distances_of_other_pairs_Å": {"Mg–Mg": 3.63}, "lowest_mixture_of_other_formulas": [{"formula": "Mg2Ga5", "space_group": "I4/mmm", "share_of_atoms": 0.75, "formation_energy_eV_per_atom": -0.137, "structure_is_from": "the Materials Project"}, {"formula": "Ga", "share_of_atoms": 0.25}], "energy_above_that_mixture_meV_per_atom": 87}, "notes_on_the_results": {"notes": ["DFT reaches this structure both by itself and after a learned potential has taken the relaxation's first steps. No distortion of lower symmetry was looked for, except any that an order of spins or orbitals brings, so the crystal may be unstable against one.", "The crystal's relaxation moved far from the starting structure.", "No moments survive from a start with parallel spins."]}, "run_times": {"relaxation_and_ground_state": ["The learned potential PET-MAD, first guess at the structure, which DFT may not use (14 atoms): 11 s on 4 vCPUs (AMD EPYC).", "r²SCAN single point, 3 runs (14 atoms): from 15 s (40 k-points, spin-polarised) to 16 s (45 k-points, spin-polarised) on 4 vCPUs (AMD EPYC), summing to 46 s.", "r²SCAN single point, 2 runs (14 atoms): 8 s (135 k-points, spin-polarised, light settings) and 12 s (375 k-points) on 16 vCPUs (AMD EPYC).", "r²SCAN relaxation, 6 runs (14 atoms): from 6 s (72 k-points, 2 steps) to 26 s (375 k-points, 7 steps) on 16 vCPUs, summing to 98 s.", "r²SCAN single point with band energies (14 atoms, 180 k-points, bands at 135 k-points): 17 s on 16 vCPUs (AMD EPYC).", "Together these used 40 vCPU-minutes."]}}